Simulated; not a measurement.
{"formula": "Mg3FeO6", "space_group": "R-3", "property": "relaxed structure and formation energy", "method": {"name": "r²SCAN+U (U = 2.5 eV on Fe)", "program": "dft", "known_error": "On oxides and halides with a U in our tests, it missed measured formation enthalpies by 0.03 eV per atom and volumes by 1% on average. Its competing phases and elements may have used any of our builds. Put on one zero, their energies agreed within 0.13 meV per atom in nine of ten, but about one magnetic run in fifty ended in another state."}, "notes": ["A learned potential took the relaxation's first steps, and DFT finished it. No distortion of lower symmetry was looked for, except any that an order of spins or orbitals brings, so the crystal may be unstable against one.", "The hull is built from a list of measured and predicted phases of these elements, in the same method. Most of those were relaxed by a learned potential and then loosely by DFT, which in a few left the potential's cell as it was.", "The energies of the metals with a U, and of O₂, F₂ and Cl₂, each have a shift that is fitted to measured formation enthalpies.", "The states at the Fermi level are averaged over about 0.1 eV.", "A label such as Fe1 counts that element's sites, in the structure's order.", "The formation energy is relative to hcp Mg, Fe's fitted energy and O₂'s fitted energy.", "Our list of phases has no other structure of this formula, so none was compared.", "r²SCAN+U can choose the wrong magnetic order, or give one to a crystal that really has none."], "caution": "Some of these results are doubtful; see the notes after them.", "values": {"formation_energy_eV_per_atom": -2.076, "energy_above_hull_meV_per_atom": 186, "band_gap_eV": 0.0, "states_at_fermi_level_per_eV_per_atom": 0.56, "unenhanced_sommerfeld_coefficient_mJ_per_K2_per_mol_of_atoms": 1.33, "density_g_per_cm3": 3.64, "volume_Å3_per_atom": 10.26, "magnetic_order": "ferromagnetic", "kind_of_order_is_decided_in_this_method": true, "net_moment_μB_per_formula_unit": 4.0, "dimensions_of_bonding": 3, "is_polar": false, "nearest_neighbours_Å": {"Fe–O": 1.84, "Mg–O": 2.04}, "neighbours": {"Mg": "6 O at 2.04 to 2.17 Å", "Fe1": "6 O at 1.84 Å [FeO₆ octahedron]", "Fe2": "6 O at 1.85 Å [FeO₆ octahedron, angles 86 to 94°]", "O1": "1 Fe at 1.85 Å and 3 Mg (1 at 2.04, 1 at 2.12 and 1 at 2.17 Å)", "O2": "1 Fe at 1.84 Å and 3 Mg (1 at 2.04, 1 at 2.06 and 1 at 2.08 Å)"}, "shortest_distances_of_other_pairs_Å": {"Mg–Fe": 2.91, "Mg–Mg": 3.12}, "lowest_mixture_of_other_formulas": [{"formula": "MgO", "space_group": "Fm-3m", "share_of_atoms": 0.5, "formation_energy_eV_per_atom": -3.047, "structure_is_from": "the Materials Project"}, {"formula": "MgFe2O4", "space_group": "P4_122", "share_of_atoms": 0.35, "formation_energy_eV_per_atom": -2.111, "structure_is_from": "the Materials Project"}, {"formula": "O2", "share_of_atoms": 0.15}], "energy_above_that_mixture_meV_per_atom": 186}, "structure": {"cell": {"a": 8.449, "c": 9.957}, "sites": [["Mg", "18f", 0.0418, 0.2657, 0.2028], ["Fe", "3a", 0, 0, 0], ["Fe", "3b", 0, 0, 0.5], ["O", "18f", 0.0275, 0.1969, 0.4005], ["O", "18f", 0.0276, 0.1854, 0.8884]], "relaxed_in": "r²SCAN+U (U = 2.5 eV on Fe)", "before_relaxation": {"source": "a calculated one from the Open Quantum Materials Database", "space_group": "R-3", "cell": {"a": 8.412, "c": 9.946}, "sites": [["Mg", "18f", 0.043, 0.2659, 0.2032], ["Fe", "3a", 0, 0, 0], ["Fe", "3b", 0, 0, 0.5], ["O", "18f", 0.0266, 0.1989, 0.4001], ["O", "18f", 0.0287, 0.1871, 0.8875]]}}, "notes_on_the_results": {"notes": ["Through its 6 O, Mg shares edges with 4 Mg and 2 Fe, and corners with 4 Mg (Mg–O–Mg 117 to 122°) and 2 Fe. Through its 6 O, each Fe shares edges with 6 Mg, and corners with 6 Mg.", "The gap depends on the magnetic order: on the k-points of the final runs in r²SCAN+U, an order with opposed spins at +5.6 meV per Fe has a gap of about 0.3 eV, where the given order has none.", "The Fe ions lie on a symmetry axis and, by a rough count from the net moment, may have their d level partly filled. Uniform strains that split it led to no clearly lower state, but no run started from a Jahn–Teller distortion that alternates from ion to ion. So r²SCAN+U could have missed a gap that needs such a distortion, or an order of the orbitals or charges.", "Occupations of the d shells' natural orbitals, out of 1 for each spin, with U = 2.5 eV on Fe: Fe1, majority 0.99 × 3, 0.66 × 2 and minority 0.45 × 2, 0.22, 0.21 × 2; Fe2, majority 0.99 × 3, 0.66 × 2 and minority 0.45 × 2, 0.22 × 2, 0.19.", "The electrons with a U may settle in several states, and this is the lowest that a search found in this cell.", "The crystal comes out as a metal with its U, which suits insulators: a U favours moments, and an order of charges or orbitals that would open a gap can be missed."]}, "run_times": {"relaxation_and_ground_state": ["The learned potential PET-OMat, first guess at the structure, which DFT may not use (20 atoms): 11 s on 4 vCPUs (Intel Xeon).", "r²SCAN+U single point, 14 runs (20 atoms, spin-polarised): from 9 s (32 k-points, light settings) to 34 s (54 k-points) on 4 vCPUs (AMD EPYC), summing to 4.5 min.", "r²SCAN+U single point, 30 runs (spin-polarised): from 7 s (20 atoms, 108 k-points, light settings) to 4.1 min (80 atoms, 108 k-points) on 16 vCPUs, summing to 19 min.", "r²SCAN+U search for the lowest filling of the orbitals, 2 runs (20 atoms, 3×3×3 k-mesh, spin-polarised, light settings): 13 s to 1.8 min each on 4 vCPUs (AMD EPYC).", "r²SCAN+U search for the lowest filling of the orbitals (40 atoms, 9 k-points, spin-polarised, light settings): 63 s on 16 vCPUs (AMD EPYC).", "r²SCAN+U relaxation, 5 runs (spin-polarised): from 21 s (20 atoms, 196 k-points, 5 steps) to 5.3 min (80 atoms, 60 k-points, 9 steps) on 16 vCPUs (AMD EPYC), summing to 15 min.", "r²SCAN+U single point (20 atoms, 108 k-points, light settings): 17 s on 4 vCPUs (AMD EPYC).", "r²SCAN+U single point with band energies, 2 runs (20 atoms, 432 k-points, spin-polarised): 25 s (bands at 48 k-points) and 32 s (bands at 178 k-points) on 16 vCPUs (AMD EPYC).", "Together these used 10 vCPU-hours."]}}